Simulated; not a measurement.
{"formula": "CaZnOS", "space_group": "P6_3mc", "property": "point defect", "of": {"defect": "O on S's site"}, "method": {"name": "HSE06 supercell at one k-point, with the atoms held where r²SCAN left them after a search in PBEsol, and corrected for its size", "program": "VASP 6.6.1, with our DFT code for the band gap and the permittivities, and pydefect 0.10.1 for the correction"}, "notes": ["An electron that might trap itself beside it wasn't sought. Only the nearest neighbours are listed, so longer bonds may be left out.", "The remaining notes are on the crystal's structure and ground state.", "The gap in r²SCAN is typically 20 to 30% too narrow, by our tests."], "caution": "Some of these results are doubtful; see the notes after them.", "values": {"host_band_gap_eV": 4.04, "stable_charges": [0, -2], "transition_levels": [{"charges": "0/-2", "above_valence_band_eV": 3.78, "below_conduction_band_eV": 0.26}]}, "structure": {"cell": {"a": 3.75, "c": 11.333}, "sites": [["Ca", "2b", "1/3", "2/3", 0], ["Zn", "2a", 0, 0, 0.229], ["O", "2a", 0, 0, 0.0616], ["S", "2b", "1/3", "2/3", 0.3107]], "relaxed_in": "r²SCAN", "starting_structure": "a calculated one from the Materials Project"}, "ground_state": {"method": "r²SCAN", "program": "our DFT code", "energy_above_hull_meV_per_atom": 5, "magnetic_order": "none"}, "notes_on_the_results": {"notes": ["Charges from +2 to −2 were calculated, in a supercell of 56 atoms whose images lie 9.9 Å apart. There, at one mean-value k-point, away from Γ, VASP relaxed 18 defect structures with PBEsol, and then, with r²SCAN, the best at each charge that the defect held. A relaxation stops, often at its first step in the second functional, once it is predicted to gain under 4 meV more in the first or 8 meV in the second, and that gain is counted. One that runs out of steps may have up to 50 meV left. The size correction (after Kumagai and Oba) uses a static permittivity of 10.3.", "VASP then ran HSE06 on three of the defect's structures and on the perfect cell, with the atoms held. Those are the states that were stable in r²SCAN or might become so, and the hybrid hasn't tested any other charge. The valence-band top is the perfect cell's highest level, moved by r²SCAN's step from its k-point to the true top, and the gap of 4.0 eV is HSE06's by our DFT code.", "As the Fermi level rises through the gap, the defect's charge goes from 0 to −2. (0/−2) lies 3.78 eV above the valence-band top and 0.26 eV below the conduction-band bottom. It takes more than one electron at once (negative U), and there the charge −1 lies 0.33 eV higher. No positive state was found to be stable in the gap.", "Counting from the valence-band top, the study from r²SCAN's energies, in the same gap, has (0/−2) at 3.64 eV.", "At a charge of 0, it has 3 Zn at 2.02 Å and 3 Ca at 3.15 Å, where S had 3 Zn at 2.35 Å and 3 Ca at 3.05 Å. At a charge of −2, it has 1 Zn at 1.93 Å and 3 Ca at 2.28 to 2.62 Å, where S had 3 Zn at 2.35 Å and 3 Ca at 3.05 Å (of which 2 Zn are now 2.77 Å away), and lies 1.0 Å off the site.", "That near the conduction-band bottom, and at so high a charge, (0/−2) may not lie in the gap at all, given the error of the correction for the cell's size.", "HSE06 often makes so wide a gap too narrow, by a few tenths of an eV or, in the widest, by over 2 eV, so levels may lie further from one edge or both than is given, and one just inside the true gap may be missed."], "on_the_method": {"known_error": "This sort of defect wasn't checked systematically, but donors' levels deeper than 0.1 eV were 0.3 eV from measured ones on average, and anion vacancies' 0.5 eV."}}, "run_times": {"this_property": ["Our DFT code, r²SCAN single point (8 atoms, 72 k-points): 8 s on 4 vCPUs (Intel Xeon Platinum 8223CL).", "Our DFT code, HSE06 single point (8 atoms, 50 k-points): 16 s on 16 vCPUs (Intel Xeon).", "Our DFT code, r²SCAN single point with band energies (8 atoms, 192 k-points, bands at 4 k-points): 11 s on 4 vCPUs (Intel Xeon).", "Our DFT code, r²SCAN DFPT Γ-point phonons, permittivity and Born charges with their ground state (8 atoms, 72 k-points, further k-points of its own for the field's response): 42 s on 4 vCPUs (AMD EPYC).", "pydefect, finite-size charge corrections, 18 runs: 2 to 3 s each on 4 vCPUs, summing to 46 s.", "Its runs, timed or not, include those on the perfect crystal, and the semilocal search for the defect's structures."]}}